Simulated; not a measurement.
{"formula": "YRu2B2", "space_group": "I4/mmm", "property": "electric field gradients and quadrupole couplings", "method": {"name": "r²SCAN", "program": "dft", "known_error": "In our tests on 74 crystals, 83 quadrupole couplings of various elements lay typically 10% from the measured ones, and within 25% four times in five, though small ones can be far off."}, "notes": ["The gradients are for atoms at rest. Vzz is the tensor's principal value of largest size. A coupling is the size of eQVzz/h, for the isotope's tabulated quadrupole moment Q (Stone, IAEA, INDC(NDS)-0833, 2021)."], "caution": "Some of these results are doubtful; see the notes after them.", "values": {"sites": {"Y": {"Vzz_1e21_V_per_m2": -13.7, "asymmetry": 0.0}, "Ru": {"Vzz_1e21_V_per_m2": 15.3, "asymmetry": 0.0, "isotope": "101Ru", "quadrupole_coupling_size_MHz": 170, "highest_NQR_line_MHz": 51.1}, "B": {"Vzz_1e21_V_per_m2": 1.73, "asymmetry": 0.0, "Vzz_axis": "along c", "isotope": "11B", "quadrupole_coupling_size_MHz": 1.7, "highest_NQR_line_MHz": 0.851}}}, "structure": {"cell": {"a": 3.987, "c": 9.27}, "sites": [["Y", "2a", 0, 0, 0], ["Ru", "4d", 0, 0.5, 0.25], ["B", "4e", 0, 0, 0.3208]], "relaxed_in": "r²SCAN", "starting_structure": "a calculated one from the Alexandria database"}, "ground_state": {"method": "r²SCAN", "program": "dft", "energy_above_hull_meV_per_atom": 63, "magnetic_order": "none"}, "notes_on_the_results": {"notes": ["By Löwdin's projections, B's p orbital along the axis of Vzz holds 0.70 electrons, and the two across it 0.88 each on average. These counts move charge from anions to cations, so they compare only between sites with like neighbours, and to about 0.03 electron. In our tests an imbalance of under 0.2 electron followed the gradient poorly.", "At Y and Ru, a coarser mesh of k-points may change the gradient by up to a quarter, or by 0.04 × 10²¹ V/m² where it is small.", "The remaining notes are on the crystal's structure and ground state.", "The crystal lies 63 meV per atom above another structure of this formula, one built by analogy with a form of GdRu₂B₂, in space group Fddd."]}, "run_times": {"this_property": ["r²SCAN single point with electric field gradients, 2 runs (5 atoms): 18 s (3,087 k-points) and 27 s (5,400 k-points) on 4 vCPUs (Intel Xeon).", "r²SCAN single point (5 atoms, 1,200 k-points): 12 s on 4 vCPUs (Intel Xeon).", "Together these used 3.8 vCPU-minutes."]}}